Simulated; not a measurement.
{"formula": "V2IrC", "space_group": "R-3m", "property": "Mössbauer parameters", "of": {"nucleus": "193Ir"}, "method": {"name": "r²SCAN", "program": "dft", "known_error": "These runs use's own PAW data, which differ from the ground state's."}, "notes": ["Spin–orbit coupling is left out, which can move the gradients at and beside Ir. In our tests it moved some heavy elements' by next to nothing, and Bi's in Bi₂Se₃ by over half."], "values": {"sites": {"Ir": {"isomer_shift_mm_per_s": 0.62, "quadrupole_splitting_mm_per_s": -2.03, "Vzz_1e21_V_per_m2": -13.2, "asymmetry": 0, "Vzz_axis": "along c"}}}, "structure": {"cell": {"a": 2.838, "c": 19.632}, "sites": [["V", "6c", 0, 0, 0.2244], ["Ir", "3a", 0, 0, 0], ["C", "3b", 0, 0, 0.5]], "relaxed_in": "r²SCAN", "starting_structure": "a calculated one from the Alexandria database"}, "ground_state": {"method": "r²SCAN", "program": "dft", "energy_above_hull_meV_per_atom": 33, "magnetic_order": "none"}, "notes_on_the_results": {"notes": ["The parameters are for atoms at rest. Velocities are for the γ ray of 73 keV. The splitting has the sign of eQVzz, for the ground level's tabulated quadrupole moment Q of +751 mb (Stone, IAEA, INDC(NDS)-0833, 2021).", "By Löwdin's projections in the DFT code, Ir's d orbitals hold 7.91 electrons, and dxy + dx²−y² − (dxz + dyz)/2 − dz² is −0.11, with z along the axis of Vzz. These counts move charge from anions to cations, so they compare only between sites with like neighbours, and to about 0.03 electron. A positive imbalance makes Vzz more positive, but uneven p orbitals, which aren't counted, often outweigh it.", "The isomer shift is against Ir metal, from the density at the nucleus by a straight line that is fitted to the measured shifts of 7 sites. So few sites make the known error itself unsure, and five of them are complex ions, which we calculated in salts of our own choice."]}, "run_times": {"this_property": ["r²SCAN single point with electric field gradients (4 atoms, 25,600 k-points): 2.8 min on 4 vCPUs (Intel Xeon).", "r²SCAN single point with electric field gradients on a coarser k-mesh as a check (4 atoms, 10,800 k-points): 64 s on 4 vCPUs (Intel Xeon).", "r²SCAN single point (4 atoms, 5,488 k-points): 34 s on 4 vCPUs (Intel Xeon).", "Together these used 18 vCPU-minutes."]}}